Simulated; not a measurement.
{"formula": "ScMnGe", "space_group": "Pnma", "property": "magnetic ground state among collinear orders", "method": {"name": "r²SCAN", "program": "dft", "known_error": "On metals of V to Ni other than oxides and halides in our tests, it told rightly whether a magnet has a net moment or is an antiferromagnet in 82 of 96, made strong magnets' net moments 14% too large on average, and gave moments to 13 of 22 that have no magnetic order. Its competing phases and elements may have used any of our builds. Put on one zero, their energies agreed within 0.13 meV per atom in nine of ten, but about one magnetic run in fifty ended in another state."}, "notes": ["The moments are spins alone, and a site's is that within a sphere whose radius is about 0.4 of its atom's shortest bond.", "Plain r²SCAN's moments in the antiferromagnetic metals that we tested were about right where the measured ones are large, but 1 to 2 μB too high where those are about 2 μB or less. Plain r²SCAN also gives moments, small or large, to many metals that have no magnetic order.", "r²SCAN's large moments on Mn made several metals' volumes over 5% too large in our tests."], "caution": "Some of these results are doubtful; see the notes after them.", "values": {"magnetic_order": "antiferromagnetic", "kind_of_order_is_decided_in_this_method": true, "net_moment_μB_per_formula_unit": 0.0, "site_moments_μB": {"Sc": [0.12, -0.12, 0.02, -0.02], "Mn": [3.65, -3.65, 3.59, -3.59], "Ge": [0.03, -0.03]}, "list_of_orders": [{"order": "the ground state's order (spins opposed in half of the Mn–Mn pairs at 2.82 Å, half at 4.59 Å and all at 4.70 Å)", "energy_meV_per_magnetic_atom": -63}, {"order": "spins opposed in none of the Mn–Mn pairs at 2.82 Å, half at 4.59 Å and half at 4.70 Å", "energy_meV_per_magnetic_atom": -55}, {"order": "spins opposed in all of the Mn–Mn pairs at 2.82 Å, half at 4.59 Å and half at 4.70 Å", "energy_meV_per_magnetic_atom": -53}, {"order": "spins opposed in all of the Mn–Mn pairs at 2.82 Å, none at 4.59 Å and all at 4.70 Å", "energy_meV_per_magnetic_atom": -52}, {"order": "parallel spins", "energy_meV_per_magnetic_atom": 0}]}, "structure": {"cell": {"a": 6.731, "b": 3.939, "c": 7.877}, "sites": [["Sc", "4c", 0.0336, 0.25, 0.1785], ["Mn", "4c", 0.1364, 0.25, 0.5593], ["Ge", "4c", 0.2584, 0.25, 0.872]], "relaxed_in": "r²SCAN", "starting_structure": "a calculated one from the Open Quantum Materials Database"}, "ground_state": {"method": "r²SCAN", "program": "dft", "energy_above_hull_meV_per_atom": 0}, "notes_on_the_results": {"notes": ["By their coarse meshes of k-points, the list's energies can be several meV off.", "Spins are opposed in half of the Mn–Mn pairs at 2.85 Å and in none at 3.94 Å.", "This is the lowest state found from 13 collinear starts. The list's distances and energies, per Mn, are from rougher runs with fewer k-points, on the structure relaxed from parallel spins. With the two compared states relaxed and with the full k-points, this state lies 80 meV per Mn below parallel spins. The list leaves out further states, from −48 up.", "In its magnetic order, a distortion strains the crystal by up to 0.8% and shifts atoms by up to 0.03 Å, which is averaged out in the structure that is given."]}}